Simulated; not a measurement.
{"formula": "NbMnRu2", "space_group": "P4/mmm", "property": "magnetic ground state among collinear orders", "method": {"name": "r²SCAN", "program": "dft", "known_error": "On metals of V to Ni other than oxides and halides in our tests, it told rightly whether a magnet has a net moment or is an antiferromagnet in 82 of 96, made strong magnets' net moments 14% too large on average, and gave moments to 13 of 22 that have no magnetic order. Its competing phases and elements may have used any of our builds. Put on one zero, their energies agreed within 0.13 meV per atom in nine of ten, but about one magnetic run in fifty ended in another state."}, "notes": ["The moments are spins alone, and a site's is that within a sphere whose radius is about 0.4 of its atom's shortest bond.", "The polarisation is averaged over about 0.1 eV.", "Moments that are too large can reverse the polarisation's sign, as they do in iron.", "In our tests r²SCAN made most magnetic metals' net moments too large, a few by over half. A weak moment can be several times too large, and even a large one may not be real."], "caution": "Some of these results are doubtful; see the notes after them.", "values": {"magnetic_order": "ferromagnetic", "kind_of_order_is_decided_in_this_method": true, "net_moment_μB_per_formula_unit": 4.0, "magnetisation_T": 0.79, "site_moments_μB": {"Nb": -0.05, "Mn": 3.71, "Ru": 0.18}, "spin_polarisation_at_fermi_level_percent": 57, "list_of_orders": [{"order": "parallel spins", "energy_meV_per_magnetic_atom": 0}, {"order": "spins opposed in none of the Mn–Mn pairs at 3.18 Å and 1/4 at 4.30 Å", "energy_meV_per_magnetic_atom": 12.7}, {"order": "spins opposed in none of the Mn–Mn pairs at 3.18 Å and half at 4.30 Å", "energy_meV_per_magnetic_atom": 27}, {"order": "spins opposed in half of the Mn–Mn pairs at 3.18 Å and half at 4.30 Å", "energy_meV_per_magnetic_atom": 67}, {"order": "spins opposed in all of the Mn–Mn pairs at 3.18 Å and all at 4.30 Å", "energy_meV_per_magnetic_atom": 81}]}, "structure": {"cell": {"a": 4.302, "c": 3.177}, "sites": [["Nb", "1a", 0, 0, 0], ["Mn", "1c", 0.5, 0.5, 0], ["Ru", "2e", 0, 0.5, 0.5]], "relaxed_in": "r²SCAN", "starting_structure": "a calculated one from the Open Quantum Materials Database"}, "ground_state": {"method": "r²SCAN", "program": "dft", "energy_above_hull_meV_per_atom": 0}, "notes_on_the_results": {"notes": ["By their coarse meshes of k-points, the list's energies can be several meV off.", "This is the lowest state found from ten collinear starts. The list's distances and energies, per Mn, are from rougher runs with fewer k-points, on the structure relaxed from parallel spins. With the two compared states relaxed and with the full k-points, the best other state of short period (spins opposed in none of the pairs at 3.18 Å and half at 4.30 Å) lies 31 meV per Mn higher. An order that turns over less often, as with two layers up and two down, or unevenly, as with one spin in four, lies closer to parallel spins, at +11.1 meV per Mn with the full k-points, but isn't counted as the best other state. The list leaves out further states, from +80 up."]}}